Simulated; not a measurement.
{"formula": "Y5AuGa2", "space_group": "I4/mcm", "property": "Bader charges", "method": {"name": "r²SCAN, with Bader's analysis of the density", "program": "our DFT code", "known_error": "In our tests on over 100 crystals, our DFT code's and VASP's mean charges of an element differed by 0.01 e in the median, and by about 0.3 e at most, in perchlorates, where our DFT code's match a calculation with all the electrons."}, "notes": ["A Bader charge is not an oxidation state: in a salt it's usually smaller, and in an alloy it also counts how the atoms share the space.", "Our own script averages the atoms' charges, and gives any maximum of the density on a bond between two like atoms of a non-metal or metalloid to those atoms.", "Electrons between the atoms, as in an electride, count as an atom's unless the density has a maximum there.", "The values leave out spin–orbit coupling."], "structure": {"cell": {"a": 7.503, "c": 14.653}, "sites": [["Y", "4c", 0, 0, 0], ["Y", "16l", 0.1723, 0.6723, 0.1464], ["Au", "4a", 0, 0, 0.25], ["Ga", "8h", 0.3795, 0.8795, 0]], "relaxed_in": "r²SCAN", "starting_structure": "a calculated one from the Alexandria database"}, "values": {"mean_charges_e": {"Y": 1.41, "Au": -2.97, "Ga": -2.04}, "mean_basin_volumes_Å3": {"Y": 19.6, "Au": 44.9, "Ga": 31.8}}, "ground_state": {"method": "r²SCAN", "program": "our DFT code", "energy_above_hull_meV_per_atom": 36, "magnetic_order": "none"}, "run_times": {"this_property": ["Our DFT code, r²SCAN single point with Bader charges (16 atoms, 245 k-points): 14 s on 16 vCPUs (AMD EPYC)."]}}